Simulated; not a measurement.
{"formula": "CoNiRhPt", "space_group": "I-4m2", "property": "optical response and colour of a metal", "method": {"name": "r²SCAN", "program": "dft", "known_error": "In our tests on 21 metals, its reflectance near 633 nm missed the measured one by 4 percentage points in the median, but by 19 to 28 in copper, TiN and AuAl₂, and in an earlier test by 38 in VN."}, "notes": ["The spectrum is that of independent particles, without local fields or spin–orbit coupling. The free electrons' damping isn't calculated, but taken as 0.1 eV. The transitions between bands are smeared by 0.1 eV, and their lifetimes, which would smooth peaks and dips, are left out.", "A reflectance is a flat surface's at normal incidence, and the colour is that of its mirror reflection in daylight. They and ε are means over polarisations. The film is free-standing and has that mean ε, and the sunlight is AM1.5G. The sphere is far smaller than the wavelength, and a value for a range is a mean over photon energy.", "These are the figures of the magnetic order that is given, and can change much with that order. The plasma energy and colour can be far off if the moments are false.", "The lowest plasmon is taken as the first energy at which ε₁ rises through zero with an ε₂ under 2, or under 5 if that zero is sharp.", "The remaining notes are on the crystal's structure and ground state.", "The magnetic orders were compared without spin–orbit coupling, which is strong on Rh, and can change which is lowest.", "r²SCAN can give a metal moments that are too large, or that the real one lacks, and can choose the wrong order."], "structure": {"cell": {"a": 3.839, "c": 7.022}, "sites": [["Co", "2a", 0, 0, 0], ["Ni", "2b", 0, 0, 0.5], ["Rh", "2c", 0, 0.5, 0.25], ["Pt", "2d", 0, 0.5, 0.75]], "relaxed_in": "r²SCAN", "starting_structure": "a calculated one from the Alexandria database"}, "values": {"unscreened_plasma_energy_of_free_electrons_eV": 6.78, "polarisation_of_plasmon_and_onset": "none, as they are those of the mean ε", "lowest_plasmon_eV": null, "interband_onset_eV": null, "reflectance_percent": {"450 nm": 67, "550 nm": 69, "633 nm": 72, "650 nm": 71}, "permittivity_at_633_nm": {"ε1": -17, "ε2": 32}, "interband_ε2": {"0.5 eV": 48, "0.75 eV": 33, "1 eV": 40, "1.25 eV": 40, "1.5 eV": 38, "2 eV": 30, "3 eV": 15, "5 eV": 5.6}, "plasmonic_quality_−ε1/ε2_at_633_nm": 0.54, "colour_CIELAB": {"L*": 87, "a*": 2, "b*": 2, "C*": 3}, "sunlight_absorbed_by_an_opaque_piece_percent": 28, "daylight_through_a_10_nm_film_percent": 15, "width_of_hyperbolic_range_eV": 0.0, "absorption_of_a_small_sphere_in_water_um2_per_um3": {"400 to 700 nm": 11, "700 to 1350 nm": 3.3}, "mean_interband_ε2_from_800_to_2500_nm": 38}, "ground_state": {"method": "r²SCAN", "program": "dft", "energy_above_hull_meV_per_atom": 0, "magnetic_order": "ferromagnetic"}, "notes_on_the_results": {"notes": ["The mean ε₁ first rises through zero at 8.11 eV, but with an ε₂ of 3.0 that is too damped to count as a plasmon. With such a loss a zero counts only if its width is under a fifth of its energy, and this one's width is 6.57 eV. The mean ε has no plasmon up to 24 eV.", "The mean ε₂ of the transitions between bands is already over 1 at 0.3 eV, the lowest energy that is looked at, so no onset is given.", "At 633 nm, depending on the polarisation, it reflects 73% across c and 70% along c, a contrast of 3 points.", "The absorption of a small sphere of it in water has no strong, clear peak between 0.5 and 5 eV, but rises to 95 μm² per μm³ by 5 eV. The sphere's plasmon needs ε₁ near −3.5 and a small ε₂.", "From 7.92 eV to 8 eV, the highest that is looked at, ε₁ is negative for one polarisation and positive for another. But to count as hyperbolic it has to be larger in size than ε₂ in both, and no such range is 0.05 eV wide. Within that stretch it comes nearest at 7.99 eV, where ε is −0.27 + 2.9i across c and 0.09 + 3.0i along c."]}, "run_times": {"this_property": ["r²SCAN single point with independent-particle optics (4 atoms, 4,500 k-points, 2,250-point k-mesh for the optics, 77 bands, k·p interpolation between the k-points, spin-polarised): 3.4 min on 4 vCPUs (AMD EPYC)."]}}